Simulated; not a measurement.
{"formula": "InAl11O17", "space_group": "P6_3/mmc", "property": "elastic stiffness", "method": {"name": "r²SCAN, from the stresses under strains of about 1% with the atoms relaxed, at 0 K", "program": "dft", "known_error": "In our tests of r²SCAN on semiconductors and insulators without moments, the bulk modulus was typically 6% from the measured one (167 crystals), and the shear modulus 4%, mostly too high (57)."}, "notes": ["The constants are the independent ones, in Voigt's notation, with x along a and y in the plane of a and b.", "The first three moduli are a polycrystal's, as Hill's means of Reuss's and Voigt's bounds, and they give the sound speeds and the Debye temperature. The hydrostatic bulk modulus is a single crystal's, in the limit of zero pressure. The minimum conductivity is Cahill's estimate of what vibrations alone would carry in the same solid fully disordered, at high temperature, and isn't the crystal's.", "An elastically stable crystal can still have unstable vibrations.", "The remaining notes are on the crystal's structure and ground state.", "The gap in r²SCAN is typically 20 to 30% too narrow, by our tests."], "structure": {"cell": {"a": 5.597, "c": 22.855}, "sites": [["In", "2c", "1/3", "2/3", 0.25], ["Al", "2a", 0, 0, 0], ["Al", "4f", "1/3", "2/3", 0.5247], ["Al", "4f", "1/3", "2/3", 0.6752], ["Al", "12k", 0.1673, 0.3346, 0.1053], ["O", "2d", "1/3", "2/3", 0.75], ["O", "4e", 0, 0, 0.1396], ["O", "4f", "1/3", "2/3", 0.0548], ["O", "12k", 0.157, 0.314, 0.5491], ["O", "12k", 0.4985, 0.997, 0.1436]], "relaxed_in": "r²SCAN", "starting_structure": "a calculated one from the Materials Project"}, "values": {"bulk_modulus_GPa": 170, "shear_modulus_GPa": 84.5, "young_modulus_GPa": 217, "poisson_ratio": 0.29, "elastically_stable": true, "elastic_constants_GPa": {"C11": 344, "C12": 132, "C13": 73.9, "C33": 298, "C44": 54.5}, "density_g_per_cm3": 3.66, "hydrostatic_bulk_modulus_GPa": 169, "bulk_modulus_bounds_GPa": [169, 172], "shear_modulus_bounds_GPa": [78.8, 90.1], "universal_anisotropy_index": 0.73, "bulk_over_shear_modulus": 2.01, "young_moduli_along_x_y_z_GPa": [286, 286, 276], "linear_compressibilities_along_x_y_z_per_TPa": [1.71, 1.71, 2.5], "longitudinal_sound_speed_km_per_s": 8.79, "transverse_sound_speed_km_per_s": 4.8, "mean_sound_speed_km_per_s": 5.36, "debye_temperature_K": 724, "minimum_lattice_thermal_conductivity_W_per_m_K": 2.1}, "ground_state": {"method": "r²SCAN", "program": "dft", "energy_above_hull_meV_per_atom": 38, "magnetic_order": "none"}, "run_times": {"this_property": ["r²SCAN relaxation in a fixed cell for the elastic constants, 5 runs (58 atoms, 54 k-points): from 15 s (1 step) to 50 s (5 steps) on 16 vCPUs (AMD EPYC), summing to 3.0 min."]}}